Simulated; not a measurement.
{"formula": "V6Mo5Ru", "space_group": "Immm", "property": "relaxed structure and formation energy", "method": {"name": "r²SCAN", "program": "dft", "known_error": "On alloys and other crystals with few anions or none in our tests, it missed measured formation enthalpies by 0.05 eV per atom and volumes by 1.5% on average. Its competing phases and elements may have used any of our builds. Put on one zero, their energies agreed within 0.13 meV per atom in nine of ten, but about one magnetic run in fifty ended in another state."}, "notes": ["A learned potential took the relaxation's first steps, and DFT finished it. No distortion of lower symmetry was looked for, except any that an order of spins or orbitals brings, so the crystal may be unstable against one.", "The hull is built from a list of measured and predicted phases of these elements, in the same method. Most of those were relaxed by a learned potential and then loosely by DFT, which in a few left the potential's cell as it was.", "In our tests the cohesive energies of 22 transition metals missed by 0.4 eV per atom on average, and a compound carries its elements' errors in proportion.", "The states at the Fermi level are averaged over about 0.1 eV.", "A label such as V1 counts that element's sites, in the structure's order.", "The formation energy is relative to bcc V, bcc Mo and hcp Ru.", "Our list of phases has no other structure of this formula, so none was compared."], "structure": {"cell": {"a": 4.308, "b": 6.087, "c": 12.912}, "sites": [["V", "4g", 0, 0.2502, 0], ["V", "8l", 0, 0.2498, 0.334], ["Mo", "2b", 0, 0.5, 0.5], ["Mo", "4i", 0, 0, 0.1667], ["Mo", "4j", 0.5, 0, 0.3347], ["Ru", "2c", 0.5, 0.5, 0]], "relaxed_in": "r²SCAN", "before_relaxation": {"source": "a calculated one from the Alexandria database", "space_group": "Immm", "cell": {"a": 4.324, "b": 6.119, "c": 13.029}, "sites": [["V", "4g", 0, 0.2496, 0], ["V", "8l", 0, 0.2499, 0.3338], ["Mo", "2b", 0, 0.5, 0.5], ["Mo", "4i", 0, 0, 0.1669], ["Mo", "4j", 0.5, 0, 0.3348], ["Ru", "2c", 0.5, 0.5, 0]]}}, "values": {"formation_energy_eV_per_atom": -0.206, "energy_above_hull_meV_per_atom": 0, "cohesive_energy_eV_per_atom": 5.41, "band_gap_eV": 0.0, "states_at_fermi_level_per_eV_per_atom": 0.55, "unenhanced_sommerfeld_coefficient_mJ_per_K2_per_mol_of_atoms": 1.29, "density_g_per_cm3": 8.69, "volume_Å3_per_atom": 14.11, "magnetic_order": "none", "dimensions_of_bonding": 3, "is_polar": false, "nearest_neighbours_Å": {"V–Mo": 2.62, "V–Ru": 2.63}, "neighbours": {"V1": "6 Mo (2 at 2.62 and 4 at 2.64 Å), 2 Ru at 2.64 Å and 6 V (5 at 3.04 and 1 at 3.05 Å)", "V2": "1 Ru at 2.63 Å, 7 Mo (1 at 2.63, 5 at 2.64 and 1 at 2.66 Å) and 6 V (3 at 3.04, 1 at 3.05 and 2 at 3.06 Å)", "Mo1": "8 V (4 at 2.63 and 4 at 2.64 Å), 2 Ru at 3.04 Å and 4 Mo at 3.05 Å", "Mo2": "8 V at 2.64 Å and 6 Mo (2 at 3.04, 2 at 3.05 and 2 at 3.06 Å)", "Mo3": "8 V (2 at 2.62, 4 at 2.64 and 2 at 2.66 Å), 2 Ru at 3.03 Å and 4 Mo (2 at 3.04 and 2 at 3.06 Å)", "Ru": "8 V (4 at 2.63 and 4 at 2.64 Å) and 6 Mo (4 at 3.03 and 2 at 3.04 Å)"}, "lowest_mixture_of_other_formulas": [{"formula": "V2Mo3", "space_group": "R-3m", "share_of_atoms": 0.573, "formation_energy_eV_per_atom": -0.137, "structure_is_from": "Alexandria"}, {"formula": "V3MoRu", "space_group": "C2/m", "share_of_atoms": 0.312, "formation_energy_eV_per_atom": -0.299, "structure_is_by_analogy": true}, {"formula": "V8MoRu2", "space_group": "C2/m", "share_of_atoms": 0.115, "formation_energy_eV_per_atom": -0.289, "structure_is_by_analogy": true}], "energy_above_that_mixture_meV_per_atom": -1}, "notes_on_the_results": {"notes": ["The relaxed crystal is itself among the listed phases, one from Alexandria.", "No lower state came from starting with parallel or opposed spins."]}, "run_times": {"relaxation_and_ground_state": ["The learned potential PET-OMat, first guess at the structure, which DFT may not use (12 atoms): 8 s on 4 vCPUs (AMD EPYC).", "r²SCAN single point, 8 runs: from 10 s (12 atoms, 192 k-points, light settings) to 63 s (24 atoms, 96 k-points, spin-polarised, light settings) on 4 vCPUs, summing to 3.7 min.", "r²SCAN single point, 2 runs: 14 s (12 atoms, 540 k-points) and 31 s (24 atoms, 96 k-points, spin-polarised, light settings) on 16 vCPUs (Intel Xeon).", "r²SCAN relaxation (12 atoms, 240 k-points, 4 steps): 9 s on 16 vCPUs (AMD EPYC).", "r²SCAN single point with band energies (12 atoms, 243 k-points, bands at 220 k-points): 23 s on 4 vCPUs (AMD EPYC 9R45).", "Together these used 31 vCPU-minutes."]}}